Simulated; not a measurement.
{"formula": "Y3MoO7", "space_group": "C222_1", "property": "surface energy and band edges", "of": {"face": "(1 1 0)", "terminations": ["half a plane of O, with 2 O at 0.25 Å, 2 Y at 0.88 Å, 2 Y at 1.25 Å, 2 O at 1.88 Å, 2 O at 2.17 Å and 3 O at 3.66 Å beneath it as cut", "half a plane of O, with 3 O at 1.46 Å, Y2Mo2 at 1.89 Å, 3 O at 2.33 Å, 2 O at 3.82 Å and 2 O at 4.11 Å beneath it as cut"]}, "method": {"name": "r²SCAN+U (U = 2.7 eV on Mo) on a slab, with HSE06 for the band edges that are marked so", "program": "dft", "known_error": "Magnets with a gap are untested, and on ten faces of other crystals ionisation energies were on average 0.8 eV too low in r²SCAN and 0.4 eV off in HSE06, and up to 1.7 and 1.1 too low. No slab in those tests had a U."}, "notes": ["Those differ slightly, which adds to the error of any difference between the runs, and can by itself fail a check.", "The slab was started in the crystal's magnetic order, and no other was tried at the face.", "The band edges are the crystal's own, and leave out the face's states in the gap, which either side may hold.", "The moments are sizes, for each element's outermost atoms, however deep those lie. Each is within a sphere whose radius is about 0.4 of its atom's shortest bond, so a change in that bond at the face changes the value by that alone.", "The cut leaves half of one plane on each side, and a face that ends in a whole plane can have very different values.", "The cut breaks 16.9 Y–O (2.20 to 2.85 Å) and 2.1 Mo–O (1.99 Å) bonds per nm², for the two new faces together.", "The slab's two sides differ, so its energy and stress are their means, and any pair of numbers is in the order of the terminations.", "The slab is bare and stoichiometric. A learned potential (PET-OMat) chose its cut and starting positions, from which r²SCAN+U relaxed it, with its middle held. A reconstruction may have been missed.", "The remaining notes are on the crystal's structure and ground state.", "The gap in r²SCAN+U may be too narrow, but a U on Mo or W can also open a gap in a crystal that is really a metal.", "r²SCAN+U can choose the wrong magnetic order, or give one to a crystal that really has none.", "A U can give moments to a compound with one d electron that really has none, as it does the metal SrVO₃, and VO₂, whose ions really pair."], "caution": "Some of these results are doubtful; see the notes after them.", "structure": {"cell": {"a": 7.446, "b": 10.436, "c": 7.406}, "sites": [["Y", "4a", 0.0251, 0, 0], ["Y", "8c", 0.2321, 0.2675, 0.7545], ["Mo", "4a", 0.5017, 0, 0], ["O", "4b", 0, 0.1306, 0.25], ["O", "4b", 0, 0.5727, 0.25], ["O", "4b", 0, 0.8631, 0.25], ["O", "8c", 0.1872, 0.375, 0.0354], ["O", "8c", 0.2026, 0.3782, 0.4736]], "relaxed_in": "r²SCAN+U (U = 2.7 eV on Mo)", "starting_structure": "a calculated one from the Alexandria database", "slab": {"atoms": 66, "thickness_A": 18.2, "surface_cell": {"a": 6.41, "b": 7.41, "gamma": 90.0}}}, "values": {"mean_surface_energy_J_per_m2": 1.0, "ionisation_energy_eV": [5.28, 5.38], "electron_affinity_eV": [4.21, 4.31], "ionisation_energy_hse06_eV": [5.4, 5.49], "electron_affinity_hse06_eV": [4.06, 4.16], "filled_surface_states_above_valence_top_eV": 0.28, "mean_tensile_surface_stress_averaged_over_directions_N_per_m": 1.7, "outer_atoms_move_out_from_slab_middle_A": [{"O": -0.14}, {"O": -0.29}], "moment_within_spheres_of_topmost_atoms_μB": [{"Mo": 0.53}, {"Mo": 0.47}], "their_moment_within_spheres_in_the_crystal_μB": [{"Mo": 0.53}, {"Mo": 0.53}]}, "ground_state": {"method": "r²SCAN+U", "program": "dft", "energy_above_hull_meV_per_atom": 1, "magnetic_order": "ferromagnetic", "kind_of_order_is_decided_in_this_method": false}, "notes_on_the_results": {"notes": ["Relaxed in a learned potential, the crystal itself gains a little by distorting, which may have lowered this surface energy by up to 0.04 J/m².", "In HSE06 the crystal and the slab may have their open shells in different states, so its band edges are less sure.", "In the slab's middle, the orbitals that have a U started from the crystal's own filling. Near its faces they went on from a thinner slab's, which had started from that too. The free atoms were slightly shaken. Some or all of the outer Mo ions ended in another filling than the crystal's. The outer ions' other fillings weren't searched, and one may lie lower.", "The remaining notes are on the crystal's structure and ground state.", "The magnetic order is undecided, since the lowest states are too close to rank with confidence.", "The gap depends on the order: in r²SCAN+U and on the same k-points, another state, with opposed spins and no net moment, has a gap that is 0.17 eV wider."]}, "run_times": {"this_property": ["The learned potential PET-OMat, first guess at the structure, which DFT may not use (22 atoms): 10 s on 4 vCPUs (AMD EPYC).", "The learned potential PET-OMat, screening and relaxations of candidate slabs, 4 runs: from 3.7 min (at most 200 atoms, 1 face) to 11 min (at most 96 atoms, 13 faces) on 16 vCPUs (AMD EPYC), summing to 23 min.", "r²SCAN+U relaxation in a fixed cell, 9 runs (spin-polarised): from 35 s (22 atoms, 48 k-points, 6 steps) to 6.2 min (88 atoms, 6 k-points, cell with vacuum, 12 steps) on 16 vCPUs (AMD EPYC), summing to 20 min.", "r²SCAN+U single point, 3 runs (22 atoms, spin-polarised): from 28 s to 45 s (both of those: 48 k-points) on 4 vCPUs (AMD EPYC), summing to 1.9 min.", "r²SCAN+U single point, 10 runs (spin-polarised): from 19 s (44 atoms, 4 k-points, cell with vacuum) to 7.1 min (66 atoms, 12 k-points, cell with vacuum) on 16 vCPUs (AMD EPYC), summing to 18 min.", "r²SCAN+U single point with band energies, 2 runs (66 atoms, bands at 20 k-points, spin-polarised, cell with vacuum): 3.0 min (20 k-points) and 3.2 min (16 k-points) on 16 vCPUs (AMD EPYC).", "r²SCAN+U single point with band energies (22 atoms, 36 k-points, bands at 1 k-point, spin-polarised): 28 s on 4 vCPUs (AMD EPYC).", "HSE06 single point with band energies (22 atoms, 36 k-points, bands at 1 k-point, spin-polarised): 99 s on 16 vCPUs (AMD EPYC).", "PBEsol+U single point, 2 runs (22 atoms, 8 k-points, spin-polarised): 7 to 8 s each on 4 vCPUs (AMD EPYC).", "PBEsol+U search for the lowest filling of the orbitals (22 atoms, 8 k-points, spin-polarised, light settings): 81 s on 4 vCPUs (AMD EPYC).", "HSE06 single point with band energies (22 atoms, 36 k-points, bands at 1 k-point, spin-polarised): 2.7 min on 16 vCPUs (AMD EPYC).", "HSE06 single point, 2 runs (44 atoms, spin-polarised, cell with vacuum): 16 min (4 k-points) and 43 min (9 k-points) on 16 vCPUs (AMD EPYC).", "Together these used 35 vCPU-hours.", "These runs were for 3 cuts of its faces together."]}}